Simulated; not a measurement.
{"formula": "La3Zn2In4", "space_group": "C2/m", "property": "relaxed structure and formation energy", "method": {"name": "r²SCAN", "program": "dft", "known_error": "On alloys and other crystals with few anions or none in our tests, it missed measured formation enthalpies by 0.05 eV per atom and volumes by 1.5% on average. Its competing phases and elements may have used any of our builds. Put on one zero, their energies agreed within 0.13 meV per atom in nine of ten, but about one magnetic run in fifty ended in another state."}, "notes": ["A learned potential took the relaxation's first steps, and DFT finished it. No distortion of lower symmetry was looked for, except any that an order of spins or orbitals brings, so the crystal may be unstable against one.", "The hull is built from a list of measured and predicted phases of these elements, in the same method. Most of those were relaxed by a learned potential and then loosely by DFT, which in a few left the potential's cell as it was.", "The states at the Fermi level are averaged over about 0.1 eV.", "A label such as La1 counts that element's sites, in the structure's order.", "The formation energy is relative to double hcp La, hcp Zn and tetragonal In.", "Our list of phases has no other structure of this formula, so none was compared."], "caution": "Some of these results are doubtful; see the notes after them.", "values": {"formation_energy_eV_per_atom": -0.6, "energy_above_hull_meV_per_atom": 23, "cohesive_energy_eV_per_atom": 3.3, "band_gap_eV": 0.0, "states_at_fermi_level_per_eV_per_atom": 0.56, "unenhanced_sommerfeld_coefficient_mJ_per_K2_per_mol_of_atoms": 1.33, "density_g_per_cm3": 6.89, "volume_Å3_per_atom": 26.97, "magnetic_order": "ferromagnetic", "kind_of_order_is_decided_in_this_method": false, "net_moment_μB_per_formula_unit": 0.6, "dimensions_of_bonding": 3, "is_polar": false, "nearest_neighbours_Å": {"Zn–In": 2.7, "La–Zn": 3.27, "La–In": 3.37}, "neighbours": {"La1": "8 In (4 at 3.37, 2 at 3.53 and 2 at 3.54 Å) and 4 Zn at 3.79 Å", "La2": "4 Zn (1 at 3.27, 2 at 3.31 and 1 at 3.51 Å), 8 In at 3.37 to 3.51 Å and 1 La at 3.91 Å", "Zn": "4 In (1 at 2.70, 2 at 2.72 and 1 at 3.29 Å) and 6 La at 3.27 to 3.79 Å", "In1": "3 Zn (2 at 2.72 and 1 at 3.29 Å), 1 In at 2.99 Å and 6 La at 3.37 to 3.54 Å", "In2": "1 Zn at 2.70 Å, 2 In at 2.89 Å and 6 La at 3.37 to 3.53 Å"}, "lowest_mixture_of_other_formulas": [{"formula": "LaZnIn", "space_group": "P6_3mc", "share_of_atoms": 0.667, "formation_energy_eV_per_atom": -0.6, "structure_is_from": "our own calculations"}, {"formula": "LaIn2", "space_group": "Imma", "share_of_atoms": 0.333, "formation_energy_eV_per_atom": -0.67, "structure_is_from": "the Materials Project"}], "energy_above_that_mixture_meV_per_atom": 23}, "structure": {"cell": {"a": 11.561, "b": 4.805, "c": 9.208, "beta": 108.41}, "sites": [["La", "2a", 0, 0, 0], ["La", "4i", 0.3506, 0, 0.3251], ["Zn", "4i", 0.3471, 0, 0.6791], ["In", "4i", 0.0833, 0, 0.4048], ["In", "4i", 0.2861, 0, 0.9385]], "relaxed_in": "r²SCAN", "before_relaxation": {"source": "a calculated one, made by putting other elements into a structure from the Materials Project or the Crystallography Open Database and relaxing it with the learned potential PET-OMat", "space_group": "C2/m", "cell": {"a": 11.538, "b": 4.868, "c": 9.218, "beta": 108.72}, "sites": [["La", "2a", 0, 0, 0], ["La", "4i", 0.3497, 0, 0.3252], ["Zn", "4i", 0.3446, 0, 0.6774], ["In", "4i", 0.0845, 0, 0.407], ["In", "4i", 0.2916, 0, 0.9437]]}}, "notes_on_the_results": {"notes": ["The magnetic order is undecided, since the lowest states are too close to rank with confidence. DFT often gives a metal weak moments that the real one lacks, so this one's may not be real."]}, "run_times": {"relaxation_and_ground_state": ["The learned potential PET-MAD, first guess at the structure, which DFT may not use (9 atoms): 16 s on 4 vCPUs (AMD EPYC).", "r²SCAN single point, 6 runs (9 atoms): from 11 s (120 k-points, light settings) to 32 s (120 k-points, spin-polarised, light settings) on 4 vCPUs (AMD EPYC), summing to 2.1 min.", "r²SCAN single point, 6 runs: from 11 s (9 atoms, 400 k-points) to 35 s (9 atoms, 400 k-points, spin-polarised) on 16 vCPUs (AMD EPYC), summing to 1.9 min.", "r²SCAN relaxation, 2 runs (9 atoms, 6 steps): 25 s (400 k-points) and 35 s (180 k-points, spin-polarised) on 16 vCPUs (AMD EPYC).", "r²SCAN single point with band energies (9 atoms, 400 k-points, bands at 282 k-points, spin-polarised): 41 s on 16 vCPUs (AMD EPYC).", "Together these used 67 vCPU-minutes."]}}